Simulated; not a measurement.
{"formula": "GeTe", "space_group": "R3m", "property": "a dopant's or impurity's charge states, levels and formation energy", "of": {"defect": "Fe on Ge's site"}, "series": ["Guests on Ge's site in GeTe (R3m)", "Fe on Ge's site in different crystals"], "results": {"r²SCAN+rVV10": {"method": {"name": "r²SCAN+rVV10 supercell at one k-point, searched from several starting structures in PBEsol, corrected for its size, and set against HSE06's band edges, with the energies of the states that are stable or nearly so from a larger supercell of 100 atoms at four k-points", "program": "VASP 6.6.1 for the supercells and the alignment of the band edges, and our DFT code for the host's permittivities, gap in HSE06 and competing phases, with our own scripts for the search, the relaxations and the size correction", "known_error": "As it's run here, against 45 measured levels of 3d metals on a site (19 in Si or Ge), this method was 0.21 eV off on average, or 17% of the gap (101% at worst), and mostly too high, where guessing mid-gap is 24% off. Any that it didn't find in the gap (8) count as at its edge. That missed our pass mark, since it often mistook the change from one guest to another. As it's run here, 30 levels of 3d metals were 0.19 eV from measured ones on average, or 22% of their mean depth, and mostly too high. Any that it didn't find in the gap (1) count as at its edge. For impurities of all sorts it missed our pass mark in Ge, since it lacked over a fifth of the levels and it often mistook the change from one guest to another: 29 levels were 24% of the gap off on average, and mostly too high. The tests of the method as it's run here weren't blind: the calculation, and our rules for which values count, were refined after results on those cases had been seen, though nothing was fitted to them. With earlier builds and no larger supercell, a blind test passed our mark on 28 levels of Ti to Cu, nearly all in tetrahedral semiconductors, whose depths were 0.18 eV from measured ones on average (21% of the mean depth), though both in gaps of over 3.5 eV were 0.8 eV too high. Formation energies were checked only for 8 interstitial 3d metals in Si, and were 0.43 eV (16%) from measured ones on average, and mostly too low.", "formation_energies": "They are VASP's, all lowered by 0.02 eV, which is our DFT code's difference from it on single points at a charge of 0, each with its own elements. That is because VASP's PAW files here are lighter."}, "values": {"host_band_gap_in_HSE06_eV": 0.72, "stable_charges": [0, -1], "transition_levels": [{"charges": "0/-1", "above_valence_band_eV": 0.52, "below_conduction_band_eV": 0.2}], "formation_energy_with_fermi_level_at_valence_band_top_eV": {"+1": 0.88, "0": 0.76, "-1": 1.28}, "formation_energy_with_fermi_level_in_mid_gap_eV": 0.76, "growth_for_these_energies": {"favours_the_defect": "most", "chemical_potentials_from_elements_at_0_K_eV": {"Fe": -0.13, "Ge": 0.0}, "in_equilibrium_with": ["elemental Ge", "solid FeTe₂ from the Materials Project"]}, "unpaired_electrons": {"0": 4, "-1": 3}, "capture_of_a_carrier": {"check_of_the_relaxation_energy": {"method": "r²SCAN+rVV10 in VASP, on its own structures, corrected for each cell's size", "in_the_first_supercell_at_one_k_point_eV": 0.05, "in_100_atoms_with_four_k_points_eV": 0.07}, "charge_before": -1, "captures": "hole", "zero_phonon_line_eV": 0.52, "relaxation_energy_eV": 0.05, "mean_phonon_energy_meV": null, "huang_rhys_factor": null, "classical_barrier_to_nonradiative_capture_eV": null, "emission_peak_if_radiative_eV": 0.47, "emission_width_at_300_K_eV": 0.12}}, "bader_charges": {"method": "Bader's partition of r²SCAN+rVV10's density in our DFT code, on VASP's structures and spins, in units of e. They are usually much smaller than formal charges.", "by_the_cell's_charge": {"0": {"guest": 0.77, "atom_that_it_replaces": 0.39, "nearest_neighbours": [{"element": "Te", "count": 6, "mean_charge": -0.46, "in_the_perfect_crystal": -0.39}]}, "−1": {"guest": 0.55, "atom_that_it_replaces": 0.39, "nearest_neighbours": [{"element": "Te", "count": 6, "mean_charge": -0.46, "in_the_perfect_crystal": -0.39}]}}}, "second_code": {"method": "Our DFT code repeated the stable states in r²SCAN+rVV10 as single points on VASP's structures and spins, with its own PAW files and its own energies of the elements. It then searched each for a lower electronic state, with the spin free and the atoms held. The structures, the band edges, any change in a larger supercell and any hydrogen-like estimate are taken from the first calculation, so those aren't checked.", "levels_above_valence_band": {"(0/−1)": {"VASP_eV": 0.52, "dft_eV": 0.51, "difference_as_percent_of_the_gap": -1.8}}, "formation_energy_from_the_elements_in_mid_gap": {"VASP_eV": 0.65, "dft_eV": 0.63, "difference_as_percent": -2.6}, "search_by_charge": {"0": "It found no state more than 0.05 eV lower.", "−1": "It found no state more than 0.05 eV lower."}}}, "HSE06": {"method": {"name": "HSE06 supercell at one k-point, with the atoms relaxed from where r²SCAN+rVV10 left them after a search in PBEsol, and corrected for its size, with r²SCAN+rVV10's changes of energy in a larger supercell of 100 atoms at four k-points", "program": "Our DFT code, after the semilocal runs in VASP 6.6.1, with our own scripts for the search, the relaxations and the size correction", "known_error": "As it's run here, against 45 measured levels of 3d metals on a site (19 in Si or Ge), this method was 0.18 eV off on average, or 16% of the gap (101% at worst), where guessing mid-gap is 24% off. Any that it didn't find in the gap (7) count as at its edge. That missed our pass mark, since it often mistook the change from one guest to another. As it's run here, 30 levels of 3d metals were 0.18 eV from measured ones on average, or 21% of their mean depth. Any that it didn't find in the gap (5) count as at its edge. For impurities of all sorts it missed our pass mark in Ge, since it lacked over a fifth of the levels and it often mistook the change from one guest to another: 30 levels were 24% of the gap off on average, and mostly too high. The tests of the method as it's run here weren't blind: the calculation, and our rules for which values count, were refined after results on those cases had been seen, though nothing was fitted to them."}, "values": {"host_band_gap_eV": 0.72, "stable_charges": [0, -1], "transition_levels": [{"charges": "0/-1", "above_valence_band_eV": 0.71, "below_conduction_band_eV": 0.01}]}}, "DD-RSH-CAM": {"method": {"name": "DD-RSH-CAM supercell at one k-point, with the atoms relaxed from where r²SCAN+rVV10 left them after a search in PBEsol, and also from where the other hybrid did, and corrected for its size, with r²SCAN+rVV10's changes of energy in a larger supercell of 100 atoms at four k-points", "program": "Our DFT code, after the semilocal runs in VASP 6.6.1, with our own scripts for the search, the relaxations and the size correction", "known_error": "As it's run here, against 42 measured levels of 3d metals on a site (19 in Si or Ge), this method was 0.23 eV off on average, or 19% of the gap (89% at worst), where guessing mid-gap is 24% off. Any that it didn't find in the gap (7) count as at its edge. That missed our pass mark, since it often mistook the change from one guest to another. It gave no value for 3 more. As it's run here, 27 levels of 3d metals were 0.44 eV from measured ones on average, or 51% of their mean depth. We count that as a miss. Any that it didn't find in the gap (7) count as at its edge. It gave no value for 3 more, which may be the harder ones. For impurities of all sorts it missed our pass mark in Ge, since it lacked over a fifth of the levels and it often mistook the change from one guest to another: 30 levels were 23% of the gap off on average, and mostly too high. The tests of the method as it's run here weren't blind: the calculation, and our rules for which values count, were refined after results on those cases had been seen, though nothing was fitted to them."}, "values": {"host_band_gap_eV": 0.54, "stable_charges": [0], "transition_levels": []}}}, "agreement": "The functionals r²SCAN+rVV10, HSE06 and DD-RSH-CAM disagree on whether this defect can turn negative (an acceptor level): in r²SCAN+rVV10 and HSE06 it is stable at a charge of 0 and −1; in DD-RSH-CAM at 0. A level counts here however deep it is, and needn't dope the crystal. The one level that can be compared is (0/−1): r²SCAN+rVV10 and HSE06 put it 72% and 99% of the way up their gaps, and differ by 27% of the gap. These results aren't independent: the hybrids start from r²SCAN+rVV10's structures and spins, or from each other's, and try no other charge, and r²SCAN+rVV10 takes HSE06's band edges. At a charge of −1 their spins differ, with a net moment of 3 μB in r²SCAN+rVV10, 3 μB in HSE06 and 5 μB in DD-RSH-CAM.", "formation_energy_from_the_elements_in_mid_gap": {"about": "The guest comes from its element at 0 K, and any atom that it replaces returns to its own, so no compound limits their chemical potentials. The Fermi level is in the middle of HSE06's gap, and each method has its own lowest charge there. The elements have r²SCAN's structures and magnetic orders in each method, but for weak moments and moves worth under 0.05 eV, and any change that r²SCAN found in a larger supercell is added in each. Unless it's noted otherwise, the r²SCAN and rev-vdW-DF2 values are VASP's, shifted by our DFT code's difference from it on single points in r²SCAN. The HSE06 value comes from the same code and supercells as its levels, with no dispersion forces. The rev-vdW-DF2 value comes from single points in VASP on r²SCAN's structures and spins, at each charge within 0.5 eV of the lowest in r²SCAN. HSE06's and rev-vdW-DF2's formation energies haven't been checked against measurements. HSE06's value rests on elemental Fe, and a hybrid is poorly suited to a magnetic metal.", "r²SCAN+rVV10": {"program": "VASP, shifted towards our DFT code", "charge": 0, "energy_eV": 0.63}, "HSE06": {"program": "our DFT code", "charge": 0, "energy_eV": -0.23, "by_charge_with_fermi_level_at_valence_band_top_eV": {"0": -0.23, "−1": 0.48}}, "rev-vdW-DF2": {"program": "VASP, shifted towards our DFT code", "charge": 0, "energy_eV": 1.24}, "agreement": {"on_the_sign": "they disagree", "spread_eV": 1.47, "spread_as_percent_of_the_mean_size": 210}}, "explaining_quantities": {"about": "These are for the first supercell, and the charges that came out stable, except those whose energy is only an estimate. Each functional relaxes from the last one's structure, and stops once it's predicted to gain under 8 meV more (16 in r²SCAN, after its first step), so distances may be a few hundredths of an Å off its own minimum, or still the last one's. One k-point can split bonds that should be equal, by as much as 6% for a soft centre in a narrow gap, and so a splitting of that size doesn't show a real distortion. A guest's move off its site may be false too. Orbitals are Kohn–Sham ones at the supercell's one k-point, which misses the band edges, and count from that functional's own valence-band top with no correction for the cell's charge, so they aren't transition levels. The nearest atoms needn't all be bonded.", "host_band_edges_on_r²SCAN+rVV10's_structure_with_the_mean_potentials_aligned": {"r²SCAN+rVV10": {"valence_band_top_eV": 0.0, "conduction_band_bottom_eV": 0.52}, "HSE06": {"valence_band_top_eV": -0.11, "conduction_band_bottom_eV": 0.61}}, "host_static_permittivity_in_r²SCAN_principal_values": [39.2, 105.8, 105.8], "r²SCAN+rVV10": {"moments_and_shares": "within VASP's atomic spheres", "nearest_atoms_of_the_replaced_atom_Å": {"Te": [2.8, 2.86, 2.86, 3.17, 3.18, 3.23]}, "by_charge": {"0": {"nearest_atoms_Å": {"Te": [2.75, 2.78, 2.78, 3.07, 3.07, 3.09]}, "guest_off_its_site_Å": 0.08, "largest_move_of_a_host_atom_Å": 0.14, "the_cell's_moment_μB": 4, "moment_on_the_guest_μB": 3.35, "highest_filled_orbital": {"eV": -0.37, "percent_on_the_guest": 61}, "lowest_empty_orbital": {"eV": 0.41, "percent_on_the_guest": 80}}, "-1": {"nearest_atoms_Å": {"Te": [2.69, 2.77, 2.78, 3.08, 3.11, 3.12]}, "guest_off_its_site_Å": 0.05, "largest_move_of_a_host_atom_Å": 0.16, "the_cell's_moment_μB": 3, "moment_on_the_guest_μB": 2.94, "highest_filled_orbital": {"eV": 0.46, "percent_on_the_guest": 80}, "lowest_empty_orbital": {"eV": 0.81, "percent_on_the_guest": 8}}}}, "HSE06": {"moments_and_shares": "Hirshfeld's and Voronoi's, in our DFT code", "nearest_atoms_of_the_replaced_atom_Å": {"Te": [2.8, 2.86, 2.86, 3.18, 3.18, 3.23]}, "by_charge": {"0": {"nearest_atoms_Å": {"Te": [2.78, 2.8, 2.8, 3.09, 3.09, 3.11]}, "guest_off_its_site_Å": 0.07, "largest_move_of_a_host_atom_Å": 0.11, "the_cell's_moment_μB": 4, "moment_on_the_guest_μB": 3.59, "highest_filled_orbital": {"eV": -0.48, "percent_on_the_guest": 1}, "lowest_empty_orbital": {"eV": 0.97, "percent_on_the_guest": 10}}, "-1": {"nearest_atoms_Å": {"Te": [2.72, 2.77, 2.78, 3.13, 3.16, 3.17]}, "guest_off_its_site_Å": 0.05, "largest_move_of_a_host_atom_Å": 0.13, "the_cell's_moment_μB": 3, "moment_on_the_guest_μB": 2.9, "highest_filled_orbital": {"eV": 0.0, "percent_on_the_guest": 71}, "lowest_empty_orbital": {"eV": 1.09, "percent_on_the_guest": 6}}}}, "DD-RSH-CAM": {"moments_and_shares": "Hirshfeld's and Voronoi's, in our DFT code", "nearest_atoms_of_the_replaced_atom_Å": {"Te": [2.81, 2.87, 2.87, 3.17, 3.17, 3.22]}, "by_charge": {"0": {"nearest_atoms_Å": {"Te": [2.83, 2.86, 2.86, 3.1, 3.11, 3.11]}, "guest_off_its_site_Å": 0.08, "largest_move_of_a_host_atom_Å": 0.08, "the_cell's_moment_μB": 4, "moment_on_the_guest_μB": 3.78, "highest_filled_orbital": {"eV": -0.47, "percent_on_the_guest": 1}, "lowest_empty_orbital": {"eV": 0.74, "percent_on_the_guest": 11}}}}}, "structure": {"host": {"relaxed_in": "r²SCAN+rVV10", "relaxed_by": "our DFT code", "cell": {"a": 4.171, "c": 10.808}, "sites": [["Ge", "3a", 0, 0, 0], ["Te", "3a", 0, 0, 0.4678]], "starting_structure": "a calculated one from the Materials Project"}, "defect_in_r²SCAN+rVV10": {"supercell_vectors_Å": [[0.0, 0.0, -10.808], [10.428, 6.021, -3.603], [0.0, -12.042, -3.603]], "the_16_nearest_atoms_from_the_guest_by_charge_Å": {"0": [["Te", -2.01, -1.16, 1.48], ["Te", 0.04, 2.36, 1.46], ["Te", 2.07, -1.15, 1.46], ["Te", -2.02, 1.2, -1.97], ["Te", 0.03, -2.35, -1.97], ["Te", 2.04, 1.18, -2.0], ["Ge", 4.17, -0.02, 0.05], ["Ge", -2.1, 3.6, 0.07], ["Ge", 2.07, 3.62, 0.05], ["Ge", 2.07, -3.62, 0.07], ["Ge", -2.12, -3.62, 0.07], ["Ge", -4.2, -0.03, 0.07], ["Ge", 2.06, -1.21, -3.53], ["Ge", -0.02, 2.4, -3.53], ["Ge", -2.1, -1.21, -3.52], ["Ge", 2.06, 1.19, 3.67]], "-1": [["Te", -1.99, -1.15, 1.4], ["Te", 0.01, 2.36, 1.44], ["Te", 2.07, -1.18, 1.43], ["Te", 2.0, 1.14, -2.05], ["Te", -2.04, 1.16, -2.03], ["Te", 0.0, -2.36, -2.04], ["Ge", 2.03, 3.61, 0.0], ["Ge", -2.09, 3.59, 0.02], ["Ge", 4.15, -0.06, 0.0], ["Ge", 2.07, -3.62, 0.02], ["Ge", -4.22, -0.07, 0.03], ["Ge", -2.15, -3.63, 0.04], ["Ge", 2.04, 1.17, 3.6], ["Ge", -0.04, 2.38, -3.6], ["Ge", -2.14, 1.14, 3.57], ["Ge", -0.07, -2.43, 3.57]]}}}, "notes": {"on all the methods": ["Charges from +4 to −2 were calculated, in a supercell of 50 atoms whose images lie 10.8 Å apart. There, at one mean-value k-point, away from Γ, VASP relaxed 68 defect structures with PBEsol, and then, with r²SCAN+rVV10, the best at each charge that the defect held. A relaxation stops, often at its first step in the second functional, once it is predicted to gain under 4 meV more in the first or 8 meV in the second (16 after its first step), and that gain is counted. One that runs out of steps may have up to 50 meV left. The size correction (after Kumagai and Oba) uses a static permittivity of 39 to 106 by axis. Of the structures in PBEsol, 12 began from random distortions, at charges of +1, 0 and −1. Where PBEsol left other forms near the best there, the lowest few were relaxed in r²SCAN+rVV10 too. That stage found no clearly lower state that is counted.", "An electron that might trap itself beside it wasn't sought.", "Only the nearest neighbours are listed, so longer bonds may be left out.", "Every value leaves out spin–orbit coupling, which in r²SCAN+rVV10 narrows the host's gap by 0.10 eV (20%).", "The host was relaxed with its symmetry kept. On a coarser k-mesh that both codes took, VASP's gap with the supercell's PAW files differs from our DFT code's in HSE06 by −0.020 eV (−2.7%), and in DD-RSH-CAM by +0.030 eV (+5.5%).", "DD-RSH-CAM's share of exact exchange comes from the electronic permittivity in r²SCAN, and wasn't made self-consistent. Fitted to the screening in the random-phase approximation on r²SCAN's bands, its inverse range is 1.21 Å⁻¹.", "The search can still miss a lower structure. In 91 settled defects of a random sample, twelve further random starting structures at each charge that they held lowered the least energy at some Fermi level by over 0.1 eV in 11, in r²SCAN's first supercell. The median of those falls was 0.4 eV (17% of the gap), and the largest 1.9 eV. Counting unstable charges too, 27 of 424 states fell by over 0.1 eV. This record's values include no such further random structures.", "To scale any error here, 0.1 eV is 14% of this crystal's gap in HSE06. The tests and other runs of ours that the methods' notes cite mostly used earlier builds of the programs."], "on r²SCAN+rVV10": ["Aligned by the mean electrostatic potential, HSE06's valence-band top lies 0.11 eV below r²SCAN+rVV10's, and its conduction-band bottom 0.09 eV above r²SCAN+rVV10's, whose gap is 0.52 eV with the supercell's settings. Unless it is said below, a deep level stays put while those edges move, so its depth changes by that edge's shift.", "With r²SCAN+rVV10, VASP also relaxed the states that are stable or nearly so in a larger supercell, of 100 atoms whose images lie 14.0 Å apart, and corrected them likewise. That changed their energies by −0.19 eV at +1, −0.10 eV at 0 and −0.12 eV at −1. In that cell they and the perfect crystal were last relaxed with four k-points in place of one, which by itself changed their energies by up to 0.06 eV. One k-point had distorted the perfect crystal there, by 0.06 Å (root mean square), which the four undid. The first supercell keeps such a distortion, of 0.04 Å in r²SCAN+rVV10, so its structures are less sure. The results include those changes, while the structures and the relaxation that follows a capture are the first cell's. Any other charge takes the change of the nearest one that was repeated. Counting from the valence-band top, the first cell alone gave (0/−1) at 0.54 eV.", "No positive state was found to be stable in the gap (though the crossing (+1/0) lies only 0.12 eV inside the valence band).", "At a charge of 0, with four unpaired electrons and 92% of the atoms' spin on one Fe, it has 6 Te at 2.75 to 3.09 Å, where Ge had 6 Te at 2.81 to 3.23 Å. At a charge of −1, with three unpaired electrons and 97% of the atoms' spin on one Fe, it has 6 Te at 2.69 to 3.12 Å, where Ge had 6 Te at 2.81 to 3.23 Å.", "At a charge of −1 the defect can capture a hole from the valence-band top, which frees 0.52 eV. The atoms then move, by 1.7 amu^½ Å in mass-weighted distance, and give 0.05 eV to phonons, so the emission peaks at 0.47 eV. Of that relaxation, 0.03 eV is the correction for the cell's size, mostly for the ions' polarisation beyond it. The motion and its forces are only those within the cell. They relax too little within the cell for the phonons' energy to be told from noise, but by a classical estimate the band is 0.12 eV wide at half its height at 300 K. As it came, that energy is 14 meV, for a Huang–Rhys factor of 3.6, which is only for information. The two states' parabolas cross 1.1 eV up, which is the classical barrier to capture without light. Any error in HSE06's gap passes into these energies. This isn't the light of a transition within Fe's own d or f shells, which wasn't calculated. With so little relaxation the barrier can't be told from noise either. In our tests of an earlier version of this method in GaN, emission peaks were 0.15 to 0.9 eV too low, or 4 to 26% of its gap.", "Where Fe has a partly filled d or f shell, its levels are less sure, since r²SCAN misplaces such a shell.", "The chemical potentials rest on energies at 0 K in r²SCAN+rVV10, by our DFT code, of the elements, the host and any competing phases, each relaxed within its symmetry and searched for lower magnetic states in small cells. Those phases were picked from lists of known and predicted crystals by earlier calculations and learned potentials' estimates, so one may have been missed. Unmeasured cells that seem to be only the host with a little of the guest weren't counted."], "on HSE06": ["Our DFT code then relaxed the perfect cell and three of the defect's structures in HSE06, on the same lattice but without dispersion forces. The perfect cell's atoms moved by up to 0.01 Å, which gained 0.01 eV, and the defect's structures were given the same moves beforehand. The valence-band top and the gap of 0.72 eV are HSE06's by our DFT code for the crystal's own cell, whose atoms were relaxed likewise, but on a k-mesh and with its symmetry kept. That hardly changed the gap.", "At each structure's end our DFT code searched for a lower electronic state, with the net spin free. The atoms were held in that search, so it can miss a state that is lower only once they have moved. For the states that count it found none more than 0.03 eV lower.", "With r²SCAN+rVV10, VASP also relaxed the states that are stable or nearly so in a larger supercell, of 100 atoms whose images lie 14.0 Å apart, and corrected them likewise. That changed their energies by −0.19 eV at +1, −0.10 eV at 0 and −0.12 eV at −1. In that cell they and the perfect crystal were last relaxed with four k-points in place of one, which by itself changed their energies by up to 0.06 eV. One k-point had distorted the perfect crystal there, by 0.06 Å (root mean square), which the four undid. The first supercell keeps such a distortion, of 0.04 Å in r²SCAN+rVV10, so its structures are less sure. HSE06 wasn't run in that cell, and its energies at those charges are given the same changes. Any other charge takes the change of the nearest one that was repeated.", "As the Fermi level rises through the gap, the defect's charge goes from 0 to −1. (0/−1) lies 0.71 eV above the valence-band top and 0.01 eV below the conduction-band bottom. No positive state was found to be stable in the gap.", "Counting from the valence-band top, the study from r²SCAN+rVV10's energies, in the same gap, has (0/−1) at 0.52 eV.", "At a charge of 0, with four unpaired electrons and 90% of the atoms' spin on one Fe, it has 6 Te at 2.78 to 3.11 Å, where Ge had 6 Te at 2.81 to 3.24 Å. At a charge of −1, with three unpaired electrons and 96% of the atoms' spin on one Fe, it has 6 Te at 2.72 to 3.17 Å, where Ge had 6 Te at 2.81 to 3.24 Å.", "In HSE06 some of the charge is in a band at a charge of +1, so that state is left out.", "The defect's own relaxation in HSE06 gained 0.01 eV at 0 and 0.04 eV at −1.", "Where Fe has a partly filled d or f shell, its levels are less sure, since its starting structures and spins come from semilocal functionals, and a hybrid too can misplace such a shell.", "The level (0/−1) lies so near the conduction-band bottom that the charge −1 may not be stable."], "on DD-RSH-CAM": ["Our DFT code then relaxed the perfect cell and four of the defect's structures in DD-RSH-CAM, on the same lattice but without dispersion forces. The perfect cell's atoms moved by up to 0.01 Å, which gained 0.01 eV, and the defect's structures were given the same moves beforehand. The valence-band top and the gap of 0.54 eV are DD-RSH-CAM's by our DFT code for the crystal's own cell, whose atoms were relaxed likewise, but on a k-mesh and with its symmetry kept. That narrowed the gap by 0.01 eV. DD-RSH-CAM's share of exact exchange falls from 100% at short range to 3% at long range, which is the inverse of the crystal's electronic permittivity, and is half way between at 0.4 Å.", "At each structure's end our DFT code searched for a lower electronic state, with the net spin free. The atoms were held in that search, so it can miss a state that is lower only once they have moved. At a charge of −1 the state that counts is that search's, with five unpaired electrons, and lies 0.10 eV below the state with three unpaired electrons from which the search began, which is part of its gain on relaxing.", "At a charge of −1 the defect was also relaxed from the structure and spin that it has in HSE06, which gave no clearly lower state that it holds tightly.", "With r²SCAN+rVV10, VASP also relaxed the states that are stable or nearly so in a larger supercell, of 100 atoms whose images lie 14.0 Å apart, and corrected them likewise. That changed their energies by −0.19 eV at +1, −0.10 eV at 0 and −0.12 eV at −1. In that cell they and the perfect crystal were last relaxed with four k-points in place of one, which by itself changed their energies by up to 0.06 eV. One k-point had distorted the perfect crystal there, by 0.06 Å (root mean square), which the four undid. The first supercell keeps such a distortion, of 0.04 Å in r²SCAN+rVV10, so its structures are less sure. DD-RSH-CAM wasn't run in that cell, and its energies at those charges are given the same changes. Any other charge takes the change of the nearest one that was repeated.", "The defect is neutral at every Fermi level, with no level found in the gap. No positive state was found to be stable in the gap. No negative state was found to be stable in the gap (though the crossing (0/−1) lies only 0.08 eV inside the conduction band).", "Counting from the valence-band top, the study from r²SCAN+rVV10's energies, in HSE06's gap of 0.7 eV, has (0/−1) at 0.52 eV. That puts (0/−1) 0.20 eV below HSE06's conduction-band bottom.", "At a charge of 0, with four unpaired electrons and 95% of the atoms' spin on one Fe, it has 6 Te at 2.83 to 3.11 Å, where Ge had 6 Te at 2.82 to 3.22 Å.", "In DD-RSH-CAM some of the charge is in a band at a charge of +1, so that state is left out.", "The defect's own relaxation in DD-RSH-CAM gained 0.04 eV at 0 and 0.20 eV at −1.", "Where Fe has a partly filled d or f shell, its levels are less sure, since its starting structures and spins come from semilocal functionals, and a hybrid too can misplace such a shell."]}, "run_times": ["HSE06 single point, with a search for lower states, in our DFT code (50 atoms): 412 s on 8 vCPUs (Intel Xeon).", "HSE06 relaxation, with a search for lower states, in our DFT code, 4 runs (50 atoms): 270 to 4,810 s each on 8 vCPUs (AMD EPYC, Intel Xeon).", "HSE06 band edges of the host in our DFT code, 2 runs (2 atoms): 11 s each on 16 vCPUs (AMD EPYC).", "HSE06 relaxation of the host's own cell in our DFT code (2 atoms): 12 s on 8 vCPUs (AMD EPYC).", "DD-RSH-CAM single point, with a search for lower states, in our DFT code (50 atoms): 427 s on 8 vCPUs (Intel Xeon).", "DD-RSH-CAM relaxation, with a search for lower states, in our DFT code, 5 runs (50 atoms): 303 to 28,031 s each on 8 vCPUs (AMD EPYC, Intel Xeon).", "DD-RSH-CAM band edges of the host in our DFT code, 2 runs (2 atoms): 9 to 13 s each on 16 vCPUs (AMD EPYC).", "DD-RSH-CAM relaxation of the host's own cell in our DFT code (2 atoms): 9 s on 8 vCPUs (AMD EPYC).", "HSE06 single point of a reference in our DFT code, 2 runs (1 to 2 atoms): 22 to 43 s each on 8 vCPUs (AMD EPYC).", "r²SCAN+rVV10 single point, with a search for lower states, in our DFT code, 3 runs (50 atoms): 84 to 471 s each on 8 vCPUs (AMD EPYC, Intel Xeon).", "r²SCAN+rVV10 single point of a reference in our DFT code, 2 runs (1 to 2 atoms): 4 to 6 s each on 8 vCPUs (AMD EPYC, Intel Xeon)."]}